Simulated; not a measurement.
{"formula": "YPdIn", "space_group": "P-62m", "property": "vacancy", "of": {"defect": "In vacancy", "ends_as": "Pd on In's site beside a vacancy of Pd", "charge": 0}, "method": {"name": "r²SCAN supercell, relaxed in a fixed cell", "program": "dft", "known_error": "In 25 pure metals the vacancy's energy was 0.3 eV from the measured one on average and up to 1.1 eV off; no alloy or metallic compound was checked, and of magnetic compounds only two oxides, whose O vacancies were 0.3 and 0.9 eV too high."}, "notes": ["It is in a supercell of 54 atoms that repeats every 10.8 Å.", "In the compound the chemical potential of In is at most its element's, and wherever it is lower, the vacancy costs less by as much."], "caution": "The crystal's structure or ground state is in some doubt; see the notes after the results.", "values": {"formation_energy_with_its_atom_put_in_its_element_eV": 1.93, "the_same_with_no_atom_moved_eV": 2.33, "element_as": "tetragonal In (space group I4/mmm)", "change_of_net_moment_muB": 0.0}, "structure": {"cell": {"a": 7.7, "c": 3.814}, "sites": [["Y", "3f", 0.4078, 0, 0], ["Pd", "1a", 0, 0, 0], ["Pd", "2d", "1/3", "2/3", 0.5], ["In", "3g", 0.7408, 0, 0.5]], "relaxed_in": "r²SCAN", "starting_structure": "a calculated one from the Materials Project"}, "ground_state": {"method": "r²SCAN", "program": "dft", "energy_above_hull_meV_per_atom": 0, "magnetic_order": "none"}, "notes_on_the_results": {"notes": ["Relaxing moves the nearest atoms: 4 Pd by between 2.35 Å inwards and 0.03 Å outwards; 2 Y by 0.06 Å inwards. One Pd atom moves into the empty site and leaves its own, so the defect is an antisite beside a vacancy of Pd. The distances that shorten by 0.4 Å or more, to under 3.6 Å, are 1 Pd–Y from 4.56 to 3.08 Å, 1 Pd–Pd from 3.81 to 2.85 Å, 2 Pd–Y from 4.94 to 3.41 Å, 1 Pd–Y from 5.94 to 3.50 Å and 2 Pd–Pd from 4.84 to 3.06 Å.", "A learned potential (PET-OMat) gave DFT its first guess. It also pushed the atoms around this vacancy to look for other minima, and the lowest that it reached in that way led DFT to the form that counts. Such a search can miss a still lower one. Also relaxed: the same site from its first guess, 0.32 eV higher (its largest move is Pd's 0.09 Å). That comparison is only on the relaxation's coarser k-points.", "The remaining notes are on the crystal's structure and ground state.", "Learned potentials relaxed some other structures of this formula and put them higher, and DFT didn't calculate them, so one may still be lower."]}, "run_times": {"this_property": ["The learned potential PET-OMat, relaxations of a supercell with a vacancy (53 atoms, 1 defect position): 31 s on 16 vCPUs (AMD EPYC).", "r²SCAN relaxation in a fixed cell, 3 runs (3×3×3 k-mesh): from 58 s (54 atoms, 5 steps) to 96 s (53 atoms, 4 steps) on 16 vCPUs (AMD EPYC), summing to 4.1 min.", "r²SCAN single point, 7 runs: from 42 s (53 atoms, 3×3×3 k-mesh) to 3.5 min (53 atoms, 175 k-points) on 16 vCPUs (AMD EPYC), summing to 13 min.", "r²SCAN single point (9 atoms, 162 k-points): 16 s on 4 vCPUs (AMD EPYC).", "Together these used 4.8 vCPU-hours.", "Its runs, timed or not, include those on the perfect crystal, but not any shared ones behind its element's energy."]}}